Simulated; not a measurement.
{"formula": "AgTe2", "space_group": "P6_3/mmc", "property": "optical response and colour of a metal", "method": {"name": "r²SCAN+rVV10", "program": "dft", "known_error": "In our tests on 21 metals, its reflectance near 633 nm missed the measured one by 4 percentage points in the median, but by 19 to 28 in copper, TiN and AuAl₂, and in an earlier test by 38 in VN."}, "notes": ["The spectrum is that of independent particles, without local fields or spin–orbit coupling. The free electrons' damping isn't calculated, but taken as 0.1 eV. The transitions between bands are smeared by 0.1 eV, and their lifetimes, which would smooth peaks and dips, are left out.", "r²SCAN+rVV10 puts the filled d bands of Ag too high, so any transitions from them begin too low, in a true metal by some tenths of an eV.", "The lowest plasmon is taken as the first energy at which ε₁ rises through zero with an ε₂ under 2, or under 5 if that zero is sharp. The strongest peak of energy loss can lie far higher. Over 8 eV ε₁ often grazes zero, so the plasmon can be many eV wide, and another zero could have counted. Its energy hasn't been tested against measurement."], "structure": {"cell": {"a": 4.343, "c": 11.246}, "sites": [["Ag", "2a", 0, 0, 0], ["Te", "4f", "1/3", "2/3", 0.1291]], "relaxed_in": "r²SCAN+rVV10", "starting_structure": "a calculated one from the Alexandria database"}, "values": {"unscreened_plasma_energy_of_free_electrons_eV": 3.98, "least_unscreened_plasma_energy_over_polarisations_eV": 3.76, "polarisation_of_plasmon_and_onset": "along c", "lowest_plasmon_eV": 13.51, "interband_onset_eV": null, "reflectance_percent": {"450 nm": 23, "550 nm": 47, "633 nm": 55, "650 nm": 54}, "permittivity_at_633_nm": {"ε1": -4.1, "ε2": 16}, "dip_in_reflectance": {"wavelength_nm": 480, "reflectance_percent": 21}, "interband_ε2": {"0.5 eV": 29, "0.75 eV": 16, "1 eV": 10, "1.25 eV": 7.4, "1.5 eV": 11, "2 eV": 14, "3 eV": 8.2, "5 eV": 6.1}, "plasmonic_quality_−ε1/ε2_at_633_nm": 0.26, "colour_CIELAB": {"L*": 73, "a*": 6, "b*": 30, "C*": 31}, "sunlight_absorbed_by_an_opaque_piece_percent": 50, "daylight_through_a_10_nm_film_percent": 59, "width_of_hyperbolic_range_eV": 0.03, "absorption_of_a_small_sphere_in_water_um2_per_um3": {"400 to 700 nm": 23, "700 to 1350 nm": 12}, "mean_interband_ε2_from_800_to_2500_nm": 13}, "ground_state": {"method": "r²SCAN+rVV10", "program": "dft", "energy_above_hull_meV_per_atom": 54, "magnetic_order": "none"}, "notes_on_the_results": {"notes": ["A reflectance is a flat surface's at normal incidence, and the colour is that of its mirror reflection in daylight. They and ε are means over polarisations. The film is free-standing, and the sunlight is AM1.5G. The sphere is far smaller than the wavelength, and a value for a range is a mean over photon energy. The dip is the lowest clear local minimum from 390 to 750 nm, and its place is only rough.", "The crystal is so anisotropic that the film is calculated from the whole tensor of ε, and not from its mean. The film's value is the daylight that passes through flat grains which are much wider than the wavelength, averaged over all their orientations, for unpolarised light that falls face on. A single crystal 10 nm thick would pass 47 to 73%, depending on its orientation. A film whose grains are far smaller than its thickness would pass 54%, by Bruggeman's effective medium. We haven't tested either model of the grains against a measured film, and grains of a size between them can give a value outside both.", "The free electrons' plasma energy is 3.98 eV (3.8 across c and 4.4 along c). The plasmon is given for light polarised along c, where the crystal conducts best. That polarisation's ε₁ first rises through zero at 1.00 eV, but with an ε₂ of 12 that is too damped to count as a plasmon. The lowest zero that is sharp, or has little loss, is the plasmon at 13.51 eV. By axis, the lowest plasmons are: 2.44 eV across c and none under 8 eV (a zero at 1.00 eV is too damped) along c.", "Up to 8 eV, the mean ε₂ of the transitions between bands has local peaks of 18 at 1.8 eV, 9.1 at 2.8 eV and 9.9 at 5.4 eV. For light polarised along c, the ε₂ of the transitions between bands is already over 1 at 0.3 eV, the lowest energy that is looked at, so no onset is given. A clear window, in which it stays under 1 just above the plasmon, is looked for only where the plasmon lies under 5 eV.", "At 633 nm, by axis, ε is −3.4 + 6.0i across c and −5.6 + 36i along c. Depending on the polarisation, it reflects 50% across c and 65% along c, a contrast of 16 points by the unrounded values.", "Between 0.5 and 5 eV, a small sphere of it in water absorbs with its most prominent peak at 2.20 eV, where its cross-section for each volume is 52 μm² per μm³ and ε is −2.3 + 2.7i for the polarisation that absorbs most. The sphere's plasmon needs ε₁ near −3.5 and a small ε₂.", "From 2.82 eV to 5.79 eV, ε₁ is negative for one polarisation and positive for another, and that is the widest of several such stretches. But to count as hyperbolic it has to be larger in size than ε₂ in both, and no such range is 0.05 eV wide. Within that stretch it comes nearest at 4.48 eV, where ε is 6.1 + 4.0i across c and −5.9 + 6.4i along c.", "The remaining notes are on the crystal's structure and ground state.", "Another structure of this formula, one built by analogy with a form of CuTe₂, in space group Pa-3, lies 45 meV per atom below the crystal."]}, "run_times": {"this_property": ["r²SCAN+rVV10 single point with independent-particle optics (6 atoms, 400 k-points, 102 bands, k·p interpolation between the k-points): 64 s on 4 vCPUs (Intel Xeon)."]}}